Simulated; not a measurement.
{"formula": "Ca3FeN3", "space_group": "P6_3/m", "property": "lattice thermal conductivity", "of": {"temperature_K": 600}, "method": {"name": "the phonons' Boltzmann equation with three-phonon, four-phonon and isotope scattering but none by electrons or spins, and wave-like tunnelling between branches, on forces from r²SCAN", "program": "The DFT code, phono3py 4.13 and FourPhonon 1.3, with our own scripts for the force constants", "known_error": "In our test on six metals, against the lattice's part in published calculations that have the electrons' scattering, three came within 15% and three were about 2 to 4 times too high, and four carbides and nitrides that we checked for their high values were 4 to 9 times too high."}, "notes": ["The crystal is taken as perfectly ordered, and any mixing of its elements on one kind of site, as in a solid solution, would usually lower the conductivity, and greatly if their masses differ widely.", "The conductivity is a mean over directions, for the perfect lattice as it is at 0 K, whether or not that survives to this temperature.", "The force constants were fitted to the forces in 84 randomly displaced supercells, without the long-range forces of Born charges, which need a gap.", "The forces are those of the antiferromagnetic state that was calculated, at 0 K. Heat that the spins carry is left out, and so is their scattering of phonons. That scattering would lower the lattice's part, above all where the spins are disordered.", "In r²SCAN the crystal has no gap, or one of under 0.1 eV. Heat that electrons carry, which is most of a good metal's, is left out, and so is their scattering of phonons. In our test, InAs, InSb and black phosphorus, whose calculated gaps are under 0.1 eV, came within 13% of their measured conductivities. Cu, TiC and θ-TaN came within 15% of the lattice's part in published calculations that have that scattering, but W was 4 times as high. Al was about 2 to 3.5 times as high as published even without it. TiN, HfN, TaC and NbC, which were checked for their high values, were 4 to 9 times as high as published lattice parts.", "The strongest bonds set the cubic forces' share, which says little of a loosely held atom.", "The carriers' medians are weighted by the heat that each mode carries, and that of the free path needn't be the product of the other two. These medians follow whichever modes still carry the heat, so more scattering can raise them.", "Branches are counted from the lowest at each wavevector.", "The phonons' mesh has 539 wavevectors, and a listed mode's share of the heat is that of all its equivalent wavevectors together. The modes nearest Γ also stand for the longer waves that the mesh misses, so their shares, and those of the lowest frequencies, depend on the mesh.", "Tunnelling between branches is in the conductivity, and is left out of the shares of the heat and of the medians.", "The heat capacity and the diffusivity too are the vibrations' alone.", "The supercells' electrons are smeared by 0.2 eV, which weakens any anomaly that comes from the Fermi surface.", "Wavevectors q are in the reciprocal axes of the conventional cell.", "The remaining notes are on the crystal's structure and ground state.", "r²SCAN can give a metal moments that are too large, or that the real one lacks, and can choose the wrong order."], "caution": "Some of these results are doubtful; see the notes after them.", "structure": {"cell": {"a": 7.166, "c": 4.963}, "sites": [["Ca", "6h", 0.3597, 0.0844, 0.25], ["Fe", "2c", "1/3", "2/3", 0.25], ["N", "6h", 0.1045, 0.6969, 0.25]], "relaxed_in": "r²SCAN", "starting_structure": "a calculated one from the Materials Project"}, "values": {"conductivity_W_per_m_K": 3.1, "conductivity_by_axis_W_per_m_K": {"a": 2.7, "b": 2.7, "c": 4.0}, "isotopically_pure_conductivity_W_per_m_K": 3.1, "conductivity_in_100_nm_grains_W_per_m_K": 2.4, "conductivity_by_axis_within_one_100_nm_grain_W_per_m_K": {"a": 2.1, "b": 2.1, "c": 3.0}, "frequency_below_which_heat_is_carried_in_100_nm_grains_cm-1": {"50%": 93, "90%": 209}, "percent_of_heat_by_the_lowest_three_branches_in_100_nm_grains": 74, "lattice_thermal_diffusivity_mm2_per_s": 1.3, "isochoric_heat_capacity_MJ_per_m3_K": 2.49, "heat_carriers": {"median_free_path_nm": 17, "median_speed_km_per_s": 3.7, "median_lifetime_ps": 3.6, "percent_of_heat_capacity_that_carries_half_the_heat": 0.7}, "frequency_below_which_heat_is_carried_cm-1": {"50%": 75, "90%": 184}, "percent_of_heat_by_frequency_cm-1": {"0 to 25": 9, "25 to 50": 20, "50 to 75": 21, "75 to 100": 19, "100 to 125": 12, "125 to 150": 6, "150 to 175": 3, "175 to 200": 3, "200 to 225": 2, "225 to 250": 2, "over 250": 4}, "percent_of_heat_by_branch": {"1": 24, "2": 39, "3": 18, "4": 2, "5": 2, "6": 2, "7 to 42": 14}, "modes_that_carry_the_most_heat": [{"branch": 2, "at": "q = (1/7, 0, 0)", "equivalent_wavevectors": 6, "frequency_cm-1": 30, "speed_km_per_s": 3.9, "lifetime_ps": 52, "percent_of_heat": 11.7}, {"branch": 3, "at": "q = (1/7, 0, 1/11)", "equivalent_wavevectors": 12, "frequency_cm-1": 66, "speed_km_per_s": 6.5, "lifetime_ps": 5.2, "percent_of_heat": 5.2}, {"branch": 1, "at": "q = (0, 0, 1/11)", "equivalent_wavevectors": 2, "frequency_cm-1": 24, "speed_km_per_s": 3.8, "lifetime_ps": 75, "percent_of_heat": 4.5}, {"branch": 2, "at": "q = (0, 0, 1/11)", "equivalent_wavevectors": 2, "frequency_cm-1": 24, "speed_km_per_s": 3.8, "lifetime_ps": 75, "percent_of_heat": 4.5}, {"branch": 2, "at": "q = (1/7, 1/7, 0)", "equivalent_wavevectors": 6, "frequency_cm-1": 52, "speed_km_per_s": 3.8, "lifetime_ps": 18, "percent_of_heat": 2.8}, {"branch": 3, "at": "q = (1/7, 0, 2/11)", "equivalent_wavevectors": 12, "frequency_cm-1": 99, "speed_km_per_s": 6.4, "lifetime_ps": 3.4, "percent_of_heat": 2.6}, {"branch": 1, "at": "q = (1/7, 0, 1/11)", "equivalent_wavevectors": 12, "frequency_cm-1": 37, "speed_km_per_s": 3.7, "lifetime_ps": 6.8, "percent_of_heat": 2.2}, {"branch": 3, "at": "q = (1/7, 0, 0)", "equivalent_wavevectors": 6, "frequency_cm-1": 50, "speed_km_per_s": 6.3, "lifetime_ps": 3.7, "percent_of_heat": 2.2}], "heat_capacity_weighted_anharmonic_linewidth_percent_of_frequency": 4.8, "cubic_forces_at_classical_thermal_displacements_percent_of_harmonic": 26, "four_phonon_percent_of_heat_carrying_phonons_scattering": 10, "tunnelling_percent_of_conductivity": 13}, "ground_state": {"method": "r²SCAN", "program": "dft", "energy_above_hull_meV_per_atom": 0, "magnetic_order": "antiferromagnetic"}, "notes_on_the_results": {"notes": ["The conductivity would be 11% higher without four-phonon scattering, and unchanged in the relaxation-time approximation.", "Our own correction for the longest sound waves, which phono3py's mesh samples poorly, gives 13% of the conductivity.", "The grains' walls are taken to scatter every phonon. The conductivity in grains includes 0.40 W/(m K) of tunnelling, which was calculated again with the walls' scattering added to the modes' widths. The values by axis within one grain include tunnelling.", "Tunnelling isn't calculated again for the mean values without four-phonon scattering and with one isotope of each element, but is held at 0.40 W/(m K).", "By the fitted force constants, the lowest optical mode at Γ is 133 cm⁻¹, moving the atoms mostly perpendicular to c, with 83% of its kinetic energy on Ca and 11% on Fe; and the lowest mode of the waves that double the cell, at M, is 78 cm⁻¹, moving the atoms mostly perpendicular to c, with 60% of its kinetic energy on Ca, 23% on Fe and 17% on N. A mode can be low because its atoms are heavy, so these shares needn't show which atom is held most loosely.", "At 600 K its phonons are strongly damped. Heat then also shifts their frequencies, which is left out, and can change the value by a third or more.", "A separate calculation of its harmonic spectrum, by frozen waves, found no imaginary mode at its own wavevectors.", "The remaining notes are on the crystal's structure and ground state.", "The Fe ions lie on a symmetry axis and, by a rough count from the net moment, may have their d level partly filled. Uniform strains that split it led to no clearly lower state, but no run started from a Jahn–Teller distortion that alternates from ion to ion. So r²SCAN could have missed a gap that needs such a distortion, or an order of the orbitals or charges.", "The ground state's bands, in r²SCAN, touch or overlap only slightly, and that functional can close a real gap."]}, "run_times": {"this_property": ["Drawing of randomly displaced supercells: 2 s on 4 vCPUs (AMD EPYC).", "r²SCAN single point, 90 runs (spin-polarised): from 39 s (56 atoms, 18 k-points) to 3.3 min (70 atoms, 50 k-points) on 16 vCPUs (AMD EPYC), summing to 1.7 h.", "phono3py and FourPhonon, phonon Boltzmann transport with three-phonon scattering and randomly sampled four-phonon processes, after a fit of force constants to given forces (14 atoms, 539 three-phonon q-points): 2.5 min on 16 vCPUs (Intel Xeon).", "Together these used 27 vCPU-hours."]}}